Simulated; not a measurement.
{"formula": "Rb3Fe2S4", "space_group": "Pnma", "property": "band gap", "method": {"name": "HSE06, without phonons or spin–orbit coupling", "program": "dft", "known_error": "In our tests on 44 magnetic insulators of 3d metals, HSE06 missed the measured gap, mostly an edge of absorption, by 0.7 eV on average, and was usually too wide."}, "notes": ["HSE06 can open a false gap in a magnetic chalcogenide, pnictide or intermetallic compound of V, Cr, Fe, Co or Ni that is really a metal, or make a real gap far too wide: in one of our tests three times the measured one.", "Coordinates of k are in the reciprocal axes of the conventional cell.", "The remaining notes are on the crystal's structure and ground state.", "r²SCAN+rVV10 can choose the wrong magnetic order, or give one to a crystal that really has none."], "structure": {"cell": {"a": 7.357, "b": 10.992, "c": 11.912}, "sites": [["Rb", "4c", 0.0815, 0.25, 0.2291], ["Rb", "8d", 0.0666, 0.0707, 0.8624], ["Fe", "8d", 0.0517, 0.1234, 0.5309], ["S", "4c", 0.2811, 0.25, 0.4698], ["S", "4c", 0.4148, 0.25, 0.8449], ["S", "8d", 0.1488, 0.555, 0.6076]], "relaxed_in": "r²SCAN+rVV10", "starting_structure": "a calculated one from the Materials Project"}, "values": {"band_gap_eV": 2.47, "gap_type": "direct", "valence_top_at": "zone-boundary point k = (0, 0.5, 0)", "conduction_bottom_at": "zone-boundary point k = (0, 0.5, 0)", "least_direct_gap_eV": 2.47}, "ground_state": {"method": "r²SCAN+rVV10", "program": "dft", "energy_above_hull_meV_per_atom": 0, "band_gap_eV": 1.28, "magnetic_order": "antiferromagnetic"}, "notes_on_the_results": {"notes": ["The valence bands are as high at a point near k = (0.27, 0.33, 0), to within 0.01 eV."]}, "run_times": {"this_property": ["HSE06 single point with band energies (36 atoms, 4 k-points, bands at 7 k-points, spin-polarised): 89 s on 32 vCPUs (AMD EPYC)."]}}